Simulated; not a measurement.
{"formula": "CrNi2Ir", "space_group": "I-4m2", "property": "Bader charges", "method": {"name": "r²SCAN, with Bader's analysis of the density", "program": "our DFT code", "known_error": "In our tests on over 100 crystals, our DFT code's and VASP's mean charges of an element differed by 0.01 e in the median, and by about 0.3 e at most, in perchlorates, where our DFT code's match a calculation with all the electrons."}, "notes": ["A Bader charge is not an oxidation state: in a salt it's usually smaller, and in an alloy it also counts how the atoms share the space.", "Our own script averages the atoms' charges, and gives any maximum of the density on a bond between two like atoms of a non-metal or metalloid to those atoms.", "Electrons between the atoms, as in an electride, count as an atom's unless the density has a maximum there.", "The values leave out spin–orbit coupling.", "The remaining notes are on the crystal's structure and ground state.", "r²SCAN puts the magnetic metals Cr, Fe and Co too low in energy beside many of their compounds, so one that has been made can seem unstable, most of all where that element is among its competing phases.", "r²SCAN can give a metal moments that are too large, or that the real one lacks, and can choose the wrong order."], "structure": {"cell": {"a": 3.621, "c": 7.285}, "sites": [["Cr", "2a", 0, 0, 0], ["Ni", "2b", 0, 0, 0.5], ["Ni", "2c", 0, 0.5, 0.25], ["Ir", "2d", 0, 0.5, 0.75]], "relaxed_in": "r²SCAN", "starting_structure": "a calculated one from the Alexandria database"}, "values": {"mean_charges_e": {"Cr": 0.98, "Ni": -0.05, "Ir": -0.89}, "mean_basin_volumes_Å3": {"Cr": 9.2, "Ni": 10.7, "Ir": 17.1}}, "ground_state": {"method": "r²SCAN", "program": "our DFT code", "energy_above_hull_meV_per_atom": 42, "magnetic_order": "antiferromagnetic"}, "run_times": {"this_property": ["Our DFT code, r²SCAN single point with Bader charges (8 atoms, 960 k-points, spin-polarised): 54 s on 16 vCPUs (AMD EPYC)."]}}